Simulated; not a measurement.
{"formula": "CsNa(NO3)2", "space_group": "C2/c", "property": "electric field gradients and quadrupole couplings", "method": {"name": "r²SCAN", "program": "dft", "known_error": "In our tests on 74 crystals, 83 quadrupole couplings of various elements lay typically 10% from the measured ones, and within 25% four times in five, though small ones can be far off."}, "notes": ["The gradients are for atoms at rest. Vzz is the tensor's principal value of largest size. A coupling is the size of eQVzz/h, for the isotope's tabulated quadrupole moment Q (Stone, IAEA, INDC(NDS)-0833, 2021). A site's number counts its element's sites in the structure's order.", "The remaining notes are on the crystal's structure and ground state.", "The gap in r²SCAN is typically 20 to 30% too narrow, by our tests."], "caution": "Some of these results are doubtful; see the notes after them.", "values": {"sites": {"Cs": {"Vzz_1e21_V_per_m2": -2.93, "asymmetry": 0.77, "isotope": "133Cs", "quadrupole_coupling_size_MHz": 0.243, "highest_NQR_line_MHz": 0.049}, "Na": {"Vzz_1e21_V_per_m2": -0.21, "asymmetry": 0.25, "Vzz_axis": "at 25° to its shortest bond (to O)", "isotope": "23Na", "quadrupole_coupling_size_MHz": 0.528, "highest_NQR_line_MHz": 0.267}, "N": {"Vzz_1e21_V_per_m2": -0.25, "asymmetry": 0.35, "isotope": "14N", "quadrupole_coupling_size_MHz": 0.124, "highest_NQR_line_MHz": 0.104}, "O1": {"Vzz_1e21_V_per_m2": 21.6, "asymmetry": 0.91, "isotope": "17O", "quadrupole_coupling_size_MHz": 13.4, "highest_NQR_line_MHz": 3.58}, "O2": {"Vzz_1e21_V_per_m2": 21.8, "asymmetry": 0.87, "isotope": "17O", "quadrupole_coupling_size_MHz": 13.5, "highest_NQR_line_MHz": 3.65}, "O3": {"Vzz_1e21_V_per_m2": 21.8, "asymmetry": 0.84, "isotope": "17O", "quadrupole_coupling_size_MHz": 13.5, "highest_NQR_line_MHz": 3.66}}}, "structure": {"cell": {"a": 9.213, "b": 10.303, "c": 7.381, "beta": 114.36}, "sites": [["Cs", "4e", 0, 0.1003, 0.25], ["Na", "4e", 0, 0.6456, 0.25], ["N", "8f", 0.209, 0.3901, 0.2357], ["O", "8f", 0.0831, 0.354, 0.0973], ["O", "8f", 0.1676, 0.1791, 0.7087], ["O", "8f", 0.2148, 0.4958, 0.3233]], "relaxed_in": "r²SCAN", "starting_structure": "a calculated one from the Alexandria database"}, "ground_state": {"method": "r²SCAN", "program": "dft", "energy_above_hull_meV_per_atom": 24, "magnetic_order": "none"}, "notes_on_the_results": {"notes": ["Where the asymmetry is near 1, Vzz's sign and axis say little."]}, "run_times": {"this_property": ["r²SCAN single point with electric field gradients (20 atoms, 128 k-points): 9 s on 16 vCPUs (Intel Xeon)."]}}